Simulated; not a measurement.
{"formula": "CrPo2", "space_group": "Pnnm", "property": "relaxed structure and formation energy", "method": {"name": "r²SCAN+rVV10", "program": "our DFT code", "known_error": "On compounds with a large volume per atom in our tests, it missed measured formation enthalpies by 0.06 eV per atom and volumes by 1.7% on average."}, "notes": ["DFT took every step of the relaxation. No distortion of lower symmetry was looked for, except any that an order of spins or orbitals brings, so the crystal may be unstable against one.", "The values with spin–orbit coupling rest on a further run, with no atom moved and the spins started along c. All the others leave it out. In our tests on six compounds, our DFT code and VASP differed by 0.01 eV per atom on average in the coupling's effect on the formation energy.", "The hull is built from a list of measured and predicted phases of these elements, in the same method. Most of those were relaxed by a learned potential and then loosely by DFT, which in a few left the potential's cell as it was.", "In our tests the cohesive energies of 22 transition metals missed by 0.4 eV per atom on average, and a compound carries its elements' errors in proportion.", "Without spin–orbit coupling, which lowers free atoms of Tl, Pb, Bi and Po, the cohesive energy is too high.", "The density takes Po's mass number as 209.", "The states at the Fermi level are averaged over about 0.1 eV.", "Nearly all the compounds of Po from which the hull is built are copies of like elements' compounds, so a missing competing phase is likelier than usual.", "r²SCAN puts the magnetic metals Cr, Fe and Co too low in energy beside many of their compounds, so one that has been made can seem unstable, most of all where that element is among its competing phases. In our tests, the formation energies of CoSb, Co₂P, Zr₂Co, HfCo₂, FeGe, FeSi and Cr₃Si lay about 0.1 to 0.2 eV per atom above measured ones, but those of Pt's alloys with Cr or Fe (CrPt₃, FePt, FePt₃ and Fe₃Pt) lay about as far below.", "Polonium has no stable isotope, so this crystal is radioactive.", "r²SCAN+rVV10 can give a metal moments that are too large, or that the real one lacks, and can choose the wrong order.", "r²SCAN's large moments on Cr made several metals' volumes over 5% too large in our tests."], "caution": "Some of these results are doubtful; see the notes after them.", "structure": {"cell": {"a": 5.821, "b": 6.967, "c": 4.27}, "sites": [["Cr", "2a", 0, 0, 0], ["Po", "4g", 0.2189, 0.3635, 0]], "relaxed_in": "r²SCAN+rVV10", "before_relaxation": {"source": "a guess, made by putting other elements into another crystal's structure, with its cell estimated from like compounds, by learned potentials and a fit to DFT's volumes", "left_out_as_compressed": true, "compared_with": "the relaxed cell, which is over 3% larger"}}, "values": {"formation_energy_eV_per_atom": -0.106, "energy_above_hull_meV_per_atom": 57, "cohesive_energy_eV_per_atom": 2.98, "band_gap_eV": 0.0, "states_at_fermi_level_per_eV_per_atom": 0.56, "unenhanced_sommerfeld_coefficient_mJ_per_K2_per_mol_of_atoms": 1.31, "density_g_per_cm3": 9.01, "volume_Å3_per_atom": 28.86, "magnetic_order": "antiferromagnetic", "kind_of_order_is_decided_in_this_method": true, "net_moment_μB_per_formula_unit": 0.0, "formation_energy_with_spin_orbit_eV_per_atom": -0.039, "band_gap_with_spin_orbit_eV": 0.0, "states_at_fermi_level_with_spin_orbit_per_eV_per_atom": 0.56, "dimensions_of_bonding": 3, "is_polar": false, "nearest_neighbours_Å": {"Cr–Po": 2.84}, "neighbours": {"Cr": "6 Po (2 at 2.84 and 4 at 2.85 Å) [octahedron, angles 83 to 97°]", "Po": "3 Cr (1 at 2.84 and 2 at 2.85 Å) and 1 Po at 3.18 Å"}, "lowest_mixture_of_other_formulas": [{"formula": "Cr5Po8", "space_group": "C2/m", "share_of_atoms": 0.867, "formation_energy_eV_per_atom": -0.184, "structure_is_by_analogy": true}, {"formula": "Po", "space_group": "P3_221", "share_of_atoms": 0.133, "formation_energy_eV_per_atom": -0.024, "lies_below_the_elements_reference": true, "structure_is_by_analogy": true}], "energy_above_that_mixture_meV_per_atom": 57}, "notes_on_the_results": {"notes": ["The formation energy is relative to antiferromagnetic bcc Cr and simple cubic Po.", "Another structure of this formula, one built by analogy with a form of CrTe₂, in space group P-3m1, lies 49 meV per atom below the crystal. That structure has a formation energy of −0.155 eV per atom and 28.8 Å³ per atom, and is listed with 3 atoms in its primitive cell. On its own mesh of k-points, that structure's gap is zero in r²SCAN+rVV10 (a full calculation may find another magnetic order, and a gap that differs by about 1 eV).", "In its magnetic order, a distortion shifts atoms by up to 0.02 Å, which is averaged out in the structure that is given."]}, "run_times": {"relaxation_and_ground_state": ["Our DFT code, r²SCAN+rVV10 single point, 6 runs (6 atoms, spin-polarised): from 37 s (60 k-points) to 52 s (210 k-points, light settings) on 4 vCPUs (Intel Xeon), summing to 4.8 min.", "Our DFT code, r²SCAN+rVV10 single point, 12 runs (spin-polarised): from 11 s (12 atoms, 96 k-points, light settings) to 2.5 min (12 atoms, 252 k-points) on 16 vCPUs, summing to 7.5 min.", "Our DFT code, r²SCAN+rVV10 relaxation, 4 runs (spin-polarised): from 2.5 min (6 atoms, 210 k-points, 10 steps) to 8.2 min (12 atoms, 112 k-points, 10 steps) on 16 vCPUs (Intel Xeon), summing to 21 min.", "Our DFT code, r²SCAN+rVV10 single point with band energies (12 atoms, 240 k-points, bands at 147 k-points, spin-polarised): 4.3 min on 16 vCPUs (Intel Xeon).", "Our DFT code, r²SCAN+rVV10 single point with density of states (12 atoms, 64 k-points, 512-point k-mesh for the density of states, spin-polarised): 84 s on 16 vCPUs (Intel Xeon).", "Our DFT code, r²SCAN+rVV10+SOC single point with density of states (12 atoms, 64 k-points, 512-point k-mesh for the density of states): 13 min on 16 vCPUs (Intel Xeon).", "Together these used 13 vCPU-hours."]}}